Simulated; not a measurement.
{"formula": "LaGe3", "space_group": "P6_3/mmc", "property": "plasma frequency and Fermi velocity", "method": {"name": "r²SCAN", "program": "The DFT code and BoltzTraP2 26.3.1", "known_error": "In our tests on 28 metals, its plasma frequencies missed the measured ones by 13% in the median and were mostly too high, most of all in the magnets Fe and FeSn, at 1.7 and 2.6 times the measured."}, "notes": ["BoltzTraP2 interpolated the bands from 4347 irreducible k-points. The sums over the Fermi surface are at 300 K, without spin–orbit coupling. The plasma frequency is Drude's, unscreened. All electrons are taken to have one mean free path λ, which isn't calculated. Correlations that make electrons heavier are left out."], "caution": "The crystal's structure or ground state is in some doubt; see the notes after the results.", "structure": {"cell": {"a": 6.427, "c": 4.924}, "sites": [["La", "2c", "1/3", "2/3", 0.25], ["Ge", "6h", 0.8614, 0.7228, 0.25]], "relaxed_in": "r²SCAN", "starting_structure": "a calculated one from the Alexandria database"}, "values": {"plasma_frequency_eV": 5.97, "rms_fermi_velocity_1e5_m_per_s": 8.75, "resistivity_times_mean_free_path_1e-16_ohm_m2": 12.9, "lowest_plasma_frequency_eV": 3.78, "highest_plasma_frequency_eV": 8.85, "resistivity_times_mean_free_path_along_best_axis_1e-16_ohm_m2": 6.51, "resistivity_times_mean_free_path_along_worst_axis_1e-16_ohm_m2": 25.5}, "ground_state": {"method": "r²SCAN", "program": "dft", "energy_above_hull_meV_per_atom": 88, "magnetic_order": "none"}, "notes_on_the_results": {"notes": ["The plasma frequency is 3.78 eV in the ab plane and 8.85 along c, with a root mean square of 5.97. On their own k-mesh, these sums have 0.39 states per eV and atom at the Fermi level.", "The resistivity times λ is 25.5 × 10⁻¹⁶ Ω m² in the ab plane and 6.51 along c, with a harmonic mean of 12.9.", "The remaining notes are on the crystal's structure and ground state.", "Another structure of this formula, one built by analogy in space group Cmcm, lies 9 meV per atom below the crystal."]}, "run_times": {"this_property": ["r²SCAN single point with band energies, 2 runs (8 atoms, 288 k-points): 12 s (bands at 60 k-points) and 16 s (bands at 98 k-points) on 4 vCPUs (AMD EPYC).", "r²SCAN single point with band energies, 10 runs (8 atoms, 288 k-points): from 10 s (bands at 270 k-points) to 41 s (bands at 2,173 k-points) on 16 vCPUs (AMD EPYC), summing to 3.4 min.", "BoltzTraP2, band interpolation and Boltzmann transport, 5 runs (8 atoms, 6 bands): from 8 s (98 irreducible k-points) to 30 s (1,615 irreducible k-points) on 4 vCPUs (AMD EPYC), summing to 72 s.", "BoltzTraP2, band interpolation and Boltzmann transport (8 atoms, 6 bands, 4,347 irreducible k-points): 1.9 min on 32 vCPUs (Intel Xeon).", "Together these used 2.0 vCPU-hours."]}}